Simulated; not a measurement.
{"formula": "C5H13N3O5", "space_group": "P2_1", "property": "band gap", "method": {"name": "HSE06, without phonons or spin–orbit coupling, but for the values that name the coupling", "program": "dft", "known_error": "In our tests on crystals of molecules or rare-gas atoms, HSE06's gap was 2 to 4.6 eV narrower than our G₀W₀'s and 3.8 narrower than one measured band gap, though 0.3 above one edge of absorption."}, "notes": ["The nitrate ion also absorbs light near 4.1 eV, by an excitation within the ion, which a band gap leaves out (in water at 303 nm: Holliman et al., 2017, Sci. Rep. 7, 11105).", "Coordinates of k are in the reciprocal axes of the conventional cell."], "structure": {"cell": {"a": 5.126, "b": 7.68, "c": 10.928, "beta": 99.82}, "sites": [["C", "2a", 0.0209, 0, 0.2566], ["C", "2a", 0.0637, 0.2208, 0.4937], ["C", "2a", 0.1396, 0.836, 0.2118], ["C", "2a", 0.145, 0.2835, 0.372], ["C", "2a", 0.2399, 0.1284, 0.304], ["H", "2a", -0.022, 0.3482, 0.3143], ["H", "2a", -0.0055, 0.0872, 0.8493], ["H", "2a", 0.0894, 0.4666, 0.6694], ["H", "2a", 0.1199, 0.5586, 0.8189], ["H", "2a", 0.1419, 0.1719, 0.7347], ["H", "2a", 0.2197, 0.859, 0.1272], ["H", "2a", 0.2222, 0.2417, 0.8819], ["H", "2a", 0.296, 0.7854, 0.2834], ["H", "2a", 0.33, 0.1753, 0.2266], ["H", "2a", 0.3105, 0.5224, 0.4425], ["H", "2a", 0.3973, 0.0633, 0.3679], ["H", "2a", 0.4232, 0.4493, 0.3166], ["H", "2a", 0.4702, 0.8517, 0.5489], ["O", "2a", 0.1314, 0.4105, 0.0658], ["O", "2a", 0.1814, 0.7049, 0.5058], ["O", "2a", 0.2463, 0.1835, 0.5811], ["O", "2a", 0.4797, 0.9746, 0.8303], ["O", "2a", 0.4856, 0.3234, 0.0002], ["N", "2a", 0.0668, 0.1996, 0.8149], ["N", "2a", 0.3661, 0.4107, 0.399], ["N", "2a", 0.379, 0.4034, 0.0779]], "relaxed_in": "r²SCAN+rVV10", "starting_structure": "a measured one from the Crystallography Open Database"}, "values": {"band_gap_eV": 5.54, "gap_type": "direct", "valence_top_at": "zone-boundary point k = (0, 0, 0.5)", "conduction_bottom_at": "zone-boundary point k = (0, 0, 0.5)", "least_direct_gap_eV": 5.54, "band_gap_with_spin_orbit_eV": 5.54}, "ground_state": {"method": "r²SCAN+rVV10", "program": "dft", "energy_above_hull_meV_per_atom": 259, "band_gap_eV": 4.03, "magnetic_order": "none"}, "notes_on_the_results": {"notes": ["The conduction bands are as low at Γ, to within 0.01 eV.", "Spin–orbit coupling doesn't change the gap in r²SCAN on this structure, and so is taken not to change HSE06's."]}, "run_times": {"this_property": ["HSE06 single point with band energies (52 atoms, 16 k-points, bands at 4 k-points): 35 s on 16 vCPUs (AMD EPYC).", "r²SCAN single point, 2 runs (52 atoms): 11 s (30 k-points) and 19 s (96 k-points) on 16 vCPUs (AMD EPYC).", "r²SCAN single point with band energies, 2 runs (52 atoms, 30 k-points): 23 s (bands at 37 k-points) and 35 s (bands at 81 k-points) on 16 vCPUs (AMD EPYC).", "r²SCAN+SOC single point with band energies (52 atoms, 30 k-points, with a search for the band edges over many further k-points): 83 s on 16 vCPUs (AMD EPYC).", "Together these used 55 vCPU-minutes.", "Of these, the runs added for a study of the band edges with spin–orbit coupling (methods run: r²SCAN, r²SCAN+SOC) used 46 vCPU-minutes.", "A calculation may also rest on runs that weren't added for it."]}}